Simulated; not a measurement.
{"formula": "ScIn2CrS6", "space_group": "R3", "property": "band gap", "method": {"name": "HSE06, without phonons or spin–orbit coupling", "program": "dft", "known_error": "In our tests on 44 magnetic insulators of 3d metals, HSE06 missed the measured gap, mostly an edge of absorption, by 0.7 eV on average, and was usually too wide."}, "notes": ["Whether the gap is direct is judged in the zone of the magnetic cell, which is twice as large as the crystal's primitive cell and folds its bands.", "HSE06 can open a false gap in a magnetic chalcogenide, pnictide or intermetallic compound of V, Cr, Fe, Co or Ni that is really a metal, or make a real gap far too wide: in one of our tests three times the measured one.", "HSE06 with spin–orbit coupling isn't set up here for magnets.", "Spin–orbit coupling, which is left out, may change this gap.", "The remaining notes are on the crystal's structure and ground state.", "r²SCAN can choose the wrong magnetic order, or give one to a crystal that really has none."], "values": {"band_gap_eV": 2.46, "gap_type": "direct", "least_direct_gap_eV": 2.46, "band_gap_with_spin_orbit_eV": null}, "structure": {"cell": {"a": 6.423, "c": 17.28}, "sites": [["Sc", "3a", 0, 0, 0], ["In", "3a", 0, 0, 0.2007], ["In", "3a", 0, 0, 0.7067], ["Cr", "3a", 0, 0, 0.5037], ["S", "9b", 0.0037, 0.6345, 0.7622], ["S", "9b", 0.0156, 0.3033, 0.5916]], "relaxed_in": "r²SCAN", "starting_structure": "a calculated one from the Alexandria database"}, "ground_state": {"method": "r²SCAN", "program": "dft", "energy_above_hull_meV_per_atom": 54, "band_gap_eV": 1.76, "magnetic_order": "antiferromagnetic"}, "run_times": {"this_property": ["HSE06 single point with band energies (20 atoms, 18 k-points, bands at 12 k-points, spin-polarised): 2.1 min on 16 vCPUs (Intel Xeon)."]}}